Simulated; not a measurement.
{"property": "adsorption energy", "adsorbate": "SiH3(NEt2)", "adsorbate_name": "(diethylamino)silane", "adsorbate_formula": "C4H13NSi", "surface": "bare Cu(111)", "series": ["Adsorption of the monoaminosilanes on bare Cu(111), changing the amino group", "Adsorption of SiH3(NEt2) on the close-packed faces of bare metals, changing the metal", "Adsorption of SiH3(NEt2) on the metals, nitrides and oxides that meet in selective deposition, changing the surface"], "definition": "The energy of the slab with one adsorbate, less those of the relaxed clean slab and the free adsorbate, so that a negative one means binding. It has no zero-point, thermal or spin–orbit term.", "method": "Plane-wave PAW DFT, with a dipole correction and Gaussian smearing of 0.2 eV, extrapolated to none. r²SCAN+rVV10 relaxed the slabs at a cutoff of 570 eV with a shifted 2×2 mesh, and their energies are single points with a shifted 4×4 mesh. rev-vdW-DF2 and vdW-DF2 each relaxed the lowest structure and its references again, with no search of its own (so a looser form may be lower in it) and with the slab scaled to its own lattice, at 510 eV (570 for vdW-DF2). The free adsorbate is in a box, at Γ with 0.01 eV of smearing, relaxed from a conformer that the learned potential OrbMol chose. The DFT code's cutoffs are the middle of a smooth edge, and its single points have its search for lower electronic states. The slab's runs have no spin.", "slab": "The slab was cut from the bulk crystal, with 4 atomic layers. The lowest 2 are held at the bulk's places. Its cell has 64 Cu, and one adsorbate on one side, which is 1.14 per nm².", "search": "The learned potential PET-MAD with D3 and another learned potential proposed poses from 240 starts and 48 further moves. DFT took a few steps in 10 trials, and went on to relax 4. The search was for the whole molecule, and didn't look for its reactions, whose products may lie much lower. Starts were put in contact, so a barrier may lie between the gas and a structure here.", "known_errors": "Against 16 measured energies of NH₃ and small organic molecules on Cu, Ag, Au and Pt, r²SCAN+rVV10 failed our check. It missed them by 0.22 eV on average (31% of their mean), always binding too strongly, and changes between like cases by 0.22 eV (42%). The other methods' errors in the energies were 11% in rev-vdW-DF2, 34% in vdW-DF2 and 55% in RPBE (4 cases). None of those adsorbates had Si. Against the RPA on its own structures, on Cu, Ru, Mo and TiN, r²SCAN+rVV10 bound molecules more strongly by 0.42 eV on average (44%, in 38 cases), and atoms and radicals by 0.45 eV (12%, in 17). rev-vdW-DF2 did so by 21% and 13%. In 70 random cases, two searches that were at least as thorough as this one differed by over 0.05 eV in five (by up to 1.2 eV, or about 50%), and in a sixth only one of them found a minimum with the molecule whole. So a lower structure is missed in a few per cent or more. In 25 cases, 1.3 to 2 times the area moved the energy by 0.02 eV on average (1%), and 0.19 at most. On ten metallic faces two more held layers moved CO's and O's energies by 0.06 eV on average (2%), and by 0.13 at most.", "adsorption_energy_eV": {"r²SCAN+rVV10": -1.36, "rev-vdW-DF2": -0.92, "vdW-DF2": -0.49}, "agreement": "The 3 functionals agree on the sign. They span 0.87 eV, or 64% of r²SCAN+rVV10's value.", "log10_of_the_desorption_rate_per_s": {"about": "Only an estimate, which takes the binding energy for the barrier. Its prefactor of 1e16 per second is assumed, and could be off by two or three powers of ten. Each 0.1 eV of error in the energy is about another, and r²SCAN+rVV10 mostly binds too strongly, so the true rate is probably higher, and may lie outside the range. A reaction may come first.", "150 °C": {"r²SCAN+rVV10": 0, "range_over_the_functionals": [0, 10]}, "300 °C": {"r²SCAN+rVV10": 4, "range_over_the_functionals": [4, 12]}}, "in_r²SCAN+rVV10": {"geometry": {"about": "A bond here is a distance within 0.4 Å of the sum of two covalent radii, or 0.3 Å with H.", "binding": "Its Si is bonded to 2 Cu of the surface; 2 of its H are each bonded to 1 Cu of the surface; its N is bonded to 1 Cu of the surface.", "bonds_to_the_surface": {"adsorbate Si (which had bonds to 3 H and 1 N) to surface Cu": {"ang": [2.32, 2.32], "bond_index_ICOBI": [0.24, 0.24]}, "adsorbate H (which had bonds to 1 Si) to surface Cu": {"ang": [1.62, 1.63], "bond_index_ICOBI": [0.12, 0.11]}, "adsorbate N (which had bonds to 2 C and 1 Si) to surface Cu": {"ang": [2.22], "bond_index_ICOBI": [0.15]}}, "height_of_its_lowest_Si_over_the_outermost_Cu_ang": 1.95, "its_most_changed_bonds_free_and_adsorbed_ang": {"Si–H": [[1.484, 1.669], [1.484, 1.663], [1.496, 1.491]], "Si–N": [[1.716, 1.79]], "C–N": [[1.46, 1.486], [1.459, 1.483]]}, "angles_free_and_adsorbed_deg": {"at its bonded N": [[116.2, 119.2, 119.9], [112.5, 114.2, 116.4]]}, "largest_move_in_the_slab_but_for_H_ang": {"Cu": 0.16}, "shortest_distance_to_its_periodic_images_ang": 4.78}, "parts_of_the_energy_eV": {"straining_the_slab": 0.13, "straining_the_adsorbate": 1.4, "between_its_periodic_images_without_the_slab": -0.01, "joining_the_two_in_those_shapes": -2.88}, "rVV10's_term_within_the_whole_eV": -0.65, "bader_charges_e": {"net_on_the_adsorbate's_atoms": -0.09, "at_its_closest_bonds_before_and_after": {"adsorbate Si (which had bonds to 3 H and 1 N)": [2.9, 2.41], "adsorbate H (which had bonds to 1 Si)": [-0.7, -0.54], "adsorbate N (which had bonds to 2 C and 1 Si)": [-1.54, -1.44], "surface Cu": [-0.03, -0.01]}}, "dipole_of_the_free_adsorbate_debye": 1.23, "work_function_clean_and_covered_eV": [4.93, 3.7], "d_band_centre_of_the_clean_site_from_the_fermi_level_eV": {"Cu": -2.6}, "other_relaxed_structures": [{"binding": "Its Si is bonded to 2 Cu of the surface; 2 of its H are each bonded to 1 Cu of the surface; its N is bonded to 1 Cu of the surface.", "closest_bonds": ["adsorbate Si (which had bonds to 3 H and 1 N) to surface Cu, 2.33 Å", "adsorbate Si (which had bonds to 3 H and 1 N) to surface Cu, 2.33 Å"], "energy_from_the_same_zero_eV": -1.25}], "structure": {"about": "In Å, from the slab's nearest atom, with z along the outward normal.", "cell_ang": [[10.07, 0.0, 0.0], [-5.035, 8.721, 0.0], [0.0, 0.0, 27.0]], "adsorbate": ["Si 0.87 1.00 1.90", "H 0.09 1.42 3.11", "H -0.03 -0.36 1.58", "H 1.56 2.48 1.59", "C 3.46 -1.96 3.21", "C 2.19 -1.15 3.01", "N 2.39 0.14 2.30", "C 3.47 0.96 2.90", "C 3.24 1.35 4.35", "H 3.20 -2.96 3.55", "H 4.14 -1.51 3.93", "H 4.00 -2.07 2.26", "H 1.48 -1.74 2.42", "H 1.71 -0.97 3.98", "H 3.58 1.86 2.29", "H 4.41 0.41 2.79", "H 3.20 0.48 5.02", "H 4.06 1.99 4.69", "H 2.31 1.91 4.47"], "nearest_atoms_of_the_slab": ["Cu 0.00 0.00 0.00", "Cu 1.30 2.26 0.00", "Cu 2.62 -0.01 0.10", "Cu 3.84 -2.17 -0.07", "Cu 3.86 2.22 -0.10", "Cu 1.30 -2.20 -0.10", "Cu -1.23 -2.17 -0.06", "Cu 2.57 4.40 -0.06", "Cu 0.03 4.41 -0.07", "Cu 5.11 0.02 -0.07", "Cu -2.50 0.02 -0.06", "Cu -1.24 2.22 -0.06", "Cu 6.34 -2.16 -0.05", "Cu 2.56 -4.34 -0.06", "Cu 6.34 2.21 -0.06", "Cu 5.09 4.38 -0.06", "Cu 0.06 -1.43 -2.08", "Cu 2.57 2.92 -2.08"]}}, "as_the_other_functionals_relaxed_it": {"rev-vdW-DF2": {"lattice_longer_by_percent": 1.3, "bond_from_its_Si_to_Cu_ang": 2.36}, "vdW-DF2": {"lattice_longer_by_percent": 5.4, "binding": "No atom of it is within bonding distance of the surface, and it has no ordinary hydrogen bond.", "distance_from_its_H_to_Cu_ang": 2.59}}, "orbital_levels_from_the_vacuum_eV": {"about": "An empty level within 1.2 eV of the vacuum is left out.", "r²SCAN+rVV10": {"free_adsorbate": {"highest_filled": -5.28}}}, "runs_below": "They are those on the slab with its adsorbate, and any that ran out of memory. The references' had like inputs, and are left out with their warnings. The first steps were stopped after six on purpose, which the DFT code can call a failure.", "run_times": ["relaxations with a learned potential, and not DFT (83 atoms): 37 s on one shared H100.", "search for poses with the learned potential PET-MAD-S 1.6.0 and D3 (83 atoms): 1,735 s on 16 vCPUs (AMD EPYC).", "r²SCAN+rVV10 first steps from several poses in the DFT code, 3 runs (83 atoms): 557 to 923 s each on 8 vCPUs (AMD EPYC).", "r²SCAN+rVV10 relaxation, 4 runs (83 atoms): 98 to 322 s each on 8 vCPUs (AMD EPYC).", "r²SCAN+rVV10 single point, 2 runs (83 atoms): 555 to 598 s each on 16 vCPUs (AMD EPYC, Intel Xeon).", "rev-vdW-DF2 relaxation (83 atoms): 247 s on 8 vCPUs (AMD EPYC).", "rev-vdW-DF2 single point (83 atoms): 126 s on 16 vCPUs (Intel Xeon).", "vdW-DF2 relaxation (83 atoms): 974 s on 8 vCPUs (AMD EPYC).", "vdW-DF2 single point (83 atoms): 127 s on 16 vCPUs (AMD EPYC)."]}